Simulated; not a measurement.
{"formula": "Bi6AsO12", "space_group": "R-3", "property": "orbital make-up of the electronic states", "method": {"name": "r²SCAN, with Löwdin's projections of the states", "program": "our DFT code", "known_error": "In our tests on 61 crystals, our DFT code and VASP agreed within 0.05 eV on a centre and 1 point on a share nine times in ten, but another choice of orbitals often changes a share by 10 to 60% of itself, and typically moves a centre by 0.1 eV, or by 0.3 for an early metal's d and 0.7 for a metal's p."}, "notes": ["Our DFT code projects the states on free atoms' orbitals, made orthogonal by Löwdin's method, and our own script averages over energy, so counts and shares are approximate.", "A shell's centre is the mean energy of the middle 80% of its filled states, over all its element's atoms, and its marks are the means around their 10% and 90% points. Its count includes its share of the bonds, so a formally empty shell has one too.", "What a shell has below the lowest energy that is counted, as in the 2s bands of N, O and F, is left out, so its count can be short.", "Energies are from the Fermi level, and states are counted down to −12 eV, or −17 for Bi 6s and As 4s. A shell may have gaps between its marks, so its centre is a mean and needn't be a level. Weight in a distant band can pull a mark far out, and the centre too.", "Densities of states are of both spins, and are converged to about 5%, except beside narrow peaks and in dips. Those at the Fermi level are averaged over about 0.1 eV, so beside a steep edge they take in its tail.", "The rest of the states lies in shells that aren't named, such as most elements' outer s, or in no orbital, as between the atoms.", "These states are calculated without spin–orbit coupling, which would split Bi 6p."], "values": {"filled_shells": {"Bi 6s": {"electrons_per_atom": 1.7, "centre_eV": -8.14, "lower_mark_eV": -10.3, "upper_mark_eV": -0.6}, "Bi 6p": {"electrons_per_atom": 1.3, "centre_eV": -3.79, "lower_mark_eV": -5.6, "upper_mark_eV": -1.4}, "As 4s": {"electrons_per_atom": 0.7, "centre_eV": -9.41, "lower_mark_eV": -10.6, "upper_mark_eV": -6.8}, "As 4p": {"electrons_per_atom": 1.2, "centre_eV": -5.3, "lower_mark_eV": -6.8, "upper_mark_eV": -3.4}, "O 2p": {"electrons_per_atom": 5.0, "centre_eV": -2.59, "lower_mark_eV": -6.2, "upper_mark_eV": -0.6}}, "states_at_the_fermi_level_per_eV_per_atom": 0.48, "mean_states_per_eV_per_atom_in_ranges_from_the_fermi_level": {"−1.5 to 0 eV": 0.76, "−0.3 to 0 eV": 0.65, "0 to 0.3 eV": 0.18, "0 to 1.5 eV": 0.035}, "shares_at_the_fermi_level_percent": {"O 2p": 74, "Bi 6s": 18, "Bi 6p": 6, "the rest": 2}, "states_at_the_fermi_level_per_eV_per_atom_of_its_element": {"Bi 6s": 0.27, "Bi 6p": 0.095, "As 4s": 0.002, "As 4p": 0.015, "O 2p": 0.56}}, "structure": {"cell": {"a": 10.221, "c": 9.262}, "sites": [["Bi", "18f", 0.0488, 0.244, 0.6619], ["As", "3a", 0, 0, 0], ["O", "18f", 0.0404, 0.2073, 0.3914], ["O", "18f", 0.0426, 0.1693, 0.889]], "relaxed_in": "r²SCAN", "starting_structure": "a calculated one from the Alexandria database"}, "ground_state": {"method": "r²SCAN", "program": "our DFT code", "energy_above_hull_meV_per_atom": 111, "magnetic_order": "none"}, "notes_on_the_results": {"notes": ["Within 1.5 eV of the Fermi level the density of states, per eV and atom and averaged over about 0.1 eV, is highest (1.21) at −1.05 eV. It stays above half of that from −1.23 to −0.93 eV. Within 1.5 eV of the Fermi level it is lowest (0.000) at the upper end of that range.", "The remaining notes are on the crystal's structure and ground state.", "The ground state's Fermi level lies about 0.2 eV below a gap of about 2.8 eV, with 1 hole between them for every 19 atoms."]}, "run_times": {"this_property": ["Our DFT code, r²SCAN single point with density of states (19 atoms, 6×6×6 k-mesh, 11×11×11 k-mesh for the density of states): 35 s on 16 vCPUs (AMD EPYC)."]}}